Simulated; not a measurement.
{"formula": "Ba2CaSn2Sb4", "space_group": "C2/m", "property": "electric field gradients and quadrupole couplings", "method": {"name": "r²SCAN+rVV10", "program": "dft", "known_error": "In our tests on 74 crystals, 83 quadrupole couplings of various elements lay typically 10% from the measured ones, and within 25% four times in five, though small ones can be far off."}, "notes": ["The gradients are for atoms at rest. Vzz is the tensor's principal value of largest size. A coupling is the size of eQVzz/h, for the isotope's tabulated quadrupole moment Q (Stone, IAEA, INDC(NDS)-0833, 2021). A site's number counts its element's sites in the structure's order.", "Spin–orbit coupling is left out, which can move the gradients at and beside Sn and Sb. In our tests it moved some heavy elements' by next to nothing, and Bi's in Bi₂Se₃ by over half."], "caution": "Some of these results are doubtful; see the notes after them.", "values": {"sites": {"Ba": {"Vzz_1e21_V_per_m2": 1.94, "asymmetry": 0.52, "isotope": "137Ba", "quadrupole_coupling_size_MHz": 11.1, "highest_NQR_line_MHz": 5.77}, "Ca": {"Vzz_1e21_V_per_m2": -1.59, "asymmetry": 0.82, "isotope": "43Ca", "quadrupole_coupling_size_MHz": 1.57, "highest_NQR_line_MHz": 0.313}, "Sn": {"Vzz_1e21_V_per_m2": 9.57, "asymmetry": 0.93}, "Sb1": {"Vzz_1e21_V_per_m2": 20.2, "asymmetry": 0.54, "Vzz_axis": "along b", "isotope": "121Sb", "quadrupole_coupling_size_MHz": 266, "highest_NQR_line_MHz": 75.8}, "Sb2": {"Vzz_1e21_V_per_m2": 26.6, "asymmetry": 0.78, "Vzz_axis": "at 32° to its shortest bond (to Sn)", "isotope": "121Sb", "quadrupole_coupling_size_MHz": 349, "highest_NQR_line_MHz": 95.7}}}, "structure": {"cell": {"a": 16.327, "b": 5.366, "c": 7.294, "beta": 107.86}, "sites": [["Ba", "4i", 0.1373, 0, 0.6048], ["Ca", "2a", 0, 0, 0], ["Sn", "4i", 0.3409, 0, 0.9741], ["Sb", "4i", 0.2069, 0, 0.1929], ["Sb", "4i", 0.4963, 0, 0.7124]], "relaxed_in": "r²SCAN+rVV10", "starting_structure": "a calculated one from the Alexandria database"}, "ground_state": {"method": "r²SCAN+rVV10", "program": "dft", "energy_above_hull_meV_per_atom": 56, "magnetic_order": "none"}, "notes_on_the_results": {"notes": ["By Löwdin's projections, Sb1's p orbital along the axis of Vzz holds 1.04 electrons, and the two across it 1.31 each on average; Sb2's p orbital along the axis of Vzz holds 1.01 electrons, and the two across it 1.32 each on average. These counts move charge from anions to cations, so they compare only between sites with like neighbours, and to about 0.03 electron. In our tests such counts followed large changes of a gradient, but not always those of about 10%.", "At Ba, Ca and Sn, a coarser mesh of k-points may change the gradient by up to a quarter, or by 0.04 × 10²¹ V/m² where it is small.", "Where the asymmetry is near 1, Vzz's sign and axis say little."]}, "run_times": {"this_property": ["r²SCAN+rVV10 single point with electric field gradients, 2 runs (9 atoms): 23 s (640 k-points) and 39 s (1,375 k-points) on 16 vCPUs (AMD EPYC).", "r²SCAN+rVV10 single point (9 atoms, 315 k-points): 20 s on 16 vCPUs (AMD EPYC).", "Together these used 22 vCPU-minutes."]}}